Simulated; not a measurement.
{"film": "amorphous In–Ga–Zn oxide (In:Ga:Zn = 3:2:1)", "defect": "an oxygen vacancy", "method": "Plane-wave PAW DFT in VASP 6.6.1, with the potentials In_d, Ga_d_GW, Zn, O and H, at 450 eV, in a periodic amorphous cell of about 72 metal atoms, made self-consistent at the one k-point (¼, ¼, ¼). Each run begins with a rough one in PBEsol, which in a charged cell gives a BRMIX warning, as it starts from neutral atoms. Every run is a single point at a structure that r²SCAN relaxed in our DFT code, in a cell that a learned potential had quenched. A defect's structure is a minimum from a search about one site. It needn't be the lowest there, nor its charge the stable one. The cell has one defect for about 100 O, and a uniform background cancels any charge. Its O are matched to the perfect film's by the least movement, which also names any vacant site, and a distance from the defect is from the nearest of that site and its H. r²SCAN and LAK are meta-GGAs, and HSE06 is a screened hybrid. A shift is a core electron's binding energy, as XPS sees it, less its element's mean in the perfect cell. An initial-state shift has no hole, and is that of the depth of r²SCAN's 1s level, for the metals too. A shift with the hole comes from the cost in total energy of taking an electron from one atom's O 1s, In 3d, Ga 2p or Zn 2p shell and out of the cell, while the valence electrons relax, without spin, and the atoms and the other core electrons are held. That cost less the 1s level's depth is set against its mean over eight O, or two atoms of that metal, drawn at random from the perfect cell, and the difference is added to the initial-state shift. A defect's cell is aligned with the perfect one on the levels of the half of the atoms that lie furthest from the defect. The atoms described are any hydroxyl's O, the nearest metal to any H on metal and, where electrons are trapped, the nearby metal or pair of metals whose spheres gain most s electrons in r²SCAN. Beside an H, those must also match the metals that hold the electrons in our DFT code. If that leaves no O or no metal, the most changed one is added, which is that within 4 Å whose 1s level the defect moves most, up or down. In, Ga and Zn count as bonded to O within 2.65, 2.35 and 2.5 Å, and to H within 2.45, 2.2 and 2.25, and H to O within 1.3.", "film's_making": "The film is modelled by 8 cubic, periodic and stoichiometric cells of 174 atoms, with no surface and no hydrogen of their own. A learned potential cooled each from a melt, at 10 K/ps from 1,900 to 700 K, at no pressure. r²SCAN relaxed the cells to zero pressure, though a cube keeps a shear stress of about 1 GPa, and aged them: it put a vacancy (neutral, and +2) or a proton at each O, or a hydride beside each metal atom, relaxed, undid that and relaxed again, and kept any form that was over 0.04 eV lower with no O–O or metal–metal bond. A wider search can still find lower ones. A sputtered or ALD film isn't made so, and its structure may differ.", "known_errors": "An initial-state shift can have the wrong sign beside a defect: in our first 450 or so defects, r²SCAN's hole added 0.4 to 1.0 eV at a hydroxyl, and took 0.3 to 1.0 eV from a metal with trapped electrons, 0.2 ± 0.1 from a hydride's metal and 0.1 ± 0.2 from an O beside a vacancy. Beside a charged defect that was alone, with no free carriers, the shifts would be roughly 0.2 eV higher for each positive charge and lower for each negative one, which can be 100% of them, and that isn't added. The few drawn atoms leave the zero of the shifts with a hole unsure by about 0.04 eV, or 8% of a shift of 0.5 eV. In five defects' cells, a cutoff of 600 eV or four k-points moved r²SCAN's shifts by at most 0.01 eV, or 2% of their mean size. Between gases, such shifts were within about 5% of those of PySCF with all electrons, though each metal had only two or three gases. No larger cell was tried, and no second code has repeated a film.", "lab_check": "Against hydroxyls' measured O 1s shifts in eight crystalline hydroxides and oxyhydroxides, r²SCAN's were 14% (0.16 eV) off on average, mostly too small, which passes our bar of 25%. LAK's and HSE06's were 12% off. In amorphous InGaZnO₄, ZnGa₂O₄ and ZnAl₂O₄, seven separations of O 1s from a metal's line, less the same in that metal's own oxide, were 92% (0.23 eV) off in r²SCAN, which misses that bar, though the sources themselves scatter by 0.1 to 0.3 eV. The shifts of metal–metal bonds in GaSe and InSe had the right sign and were 33% too small, but are too few for a test. No shift at a vacancy or a hydride was checked.", "series": "XPS shifts: oxygen vacancies in amorphous In–Ga–Zn oxide (In:Ga:Zn = 3:2:1)", "cell": {"name": "cell 5, site 109", "atoms_with_no_defect": "In36 Ga24 Zn12 O102", "side_Å": 12.98, "film's_density_g/cm³": 6.15}, "charge": "+2", "metals_about_the_vacant_site_in_the_perfect_film": "InGa2Zn", "atoms_within_4_Å_of_the_defect_or_described_below,_by_their_numbers_in_this_cell,_xyz_in_Å": "the vacant site: 0.00 0.00 0.00; O 146: -0.02 -0.62 1.86; Zn 61: 2.22 0.64 -0.67; Ga 41: -0.14 1.22 2.16; O 111: -0.61 2.35 0.81; O 96: 0.95 1.79 -1.82; In 7: -1.92 -1.46 1.34; Ga 39: -0.63 1.28 -2.52; O 165: -0.78 -0.48 -2.97; O 94: -2.81 0.39 1.35; O 102: 2.05 -0.75 -2.37; O 167: 2.60 2.17 0.55; O 106: -1.88 2.32 -1.72; Ga 36: 1.14 -1.78 2.76; O 143: 3.43 -0.55 0.38; O 123: -2.85 -2.05 -0.58; In 15: -2.70 2.30 0.45; O 88: 1.57 1.51 2.84; In 18: 0.21 3.61 -0.78; Ga 45: 0.75 -1.77 -3.27; O 154: 1.84 -2.97 1.55; Zn 60: 3.19 0.54 2.07; O 151: -1.25 -3.46 1.22; In 26: -2.59 -1.53 -2.52; O 74: -0.20 -3.13 -2.45", "atoms": [{"line": "O 1s of atom 96", "is": "the most changed O within 4 Å", "neighbours_(and_how_many_O_each_metal_has)": "Ga at 1.81 Å (4 O), Zn at 2.06 Å (5 O), In at 2.23 Å (6 O), In at 2.31 Å (6 O)", "from_the_defect_Å": 2.72, "in_the_perfect_film": "Ga at 1.84 Å (4 O), Zn at 2.11 Å (5 O), In at 2.18 Å (6 O), In at 2.20 Å (6 O)", "moved_from_there_Å": 0.04, "initial-state_shift_in_r²SCAN_eV": 0.67, "of_which_the_change_from_the_perfect_film_eV": 0.52, "shift_with_the_hole_eV": {"r²SCAN": 0.65, "LAK": 0.66, "HSE06": 0.68}}, {"line": "Ga 2p of atom 39", "is": "the most changed metal within 4 Å", "neighbours": "O at 1.81, 1.82, 1.82 and 2.01 Å; nearest metal In at 2.85 Å", "from_the_defect_Å": 2.9, "in_the_perfect_film": "O at 1.84, 1.84, 1.85 and 1.88 Å; nearest metal Zn at 2.81 Å", "moved_from_there_Å": 1.05, "initial-state_shift_in_r²SCAN_eV": 0.57, "of_which_the_change_from_the_perfect_film_eV": 0.42, "shift_with_the_hole_eV": {"r²SCAN": 0.55, "LAK": 0.55, "HSE06": 0.57}}], "other_atoms_within_4_Å": {"columns": "the atom (and its neighbours), its distance from the defect in Å, its initial-state shift in r²SCAN, and the change in that from the perfect film, in eV", "rows": ["O 146 (InGa2, was In2Ga2) 1.96 0.88 0.26", "Zn 61 (5 O) 2.41 0.46 0.21", "Ga 41 (4 O, was 6 O) 2.49 0.35 0.13", "O 111 (In2Ga) 2.56 0.35 0.46", "In 7 (6 O) 2.76 0.08 -0.02", "O 165 (In2Ga2) 3.11 0.78 0.24", "O 94 (In2Ga, was In2Ga2) 3.14 -0.01 0.19", "O 102 (In2GaZn) 3.22 0.27 0.35", "O 167 (In2Zn2) 3.43 -0.41 0.02", "O 106 (In3Ga) 3.45 0.18 -0.03", "Ga 36 (4 O) 3.48 0.26 0.13", "O 143 (InGaZn2) 3.49 0.59 0.04", "O 123 (In3) 3.56 -0.11 -0.16", "In 15 (6 O) 3.58 0.22 0.04", "O 88 (In2GaZn) 3.58 0.38 0.15", "In 18 (6 O) 3.70 0.69 0.18", "Ga 45 (5 O, was 6 O) 3.80 0.07 0.20", "O 154 (InGa2Zn, was Ga2Zn) 3.82 0.47 0.00", "Zn 60 (5 O) 3.83 -0.06 -0.04", "O 151 (In3Zn) 3.88 0.20 -0.05", "In 26 (4 O) 3.92 0.52 0.09", "O 74 (In2Ga) 3.98 -0.40 0.24"]}, "initial-state_shifts_in_r²SCAN_of_the_cell's_101_O": {"mean_change_from_the_perfect_film_of_the_14_within_4_Å_eV": 0.16, "greatest_eV": {"here": 1.13, "at_the_same_sites_in_the_perfect_film": 0.63}, "number_over_+0.8_eV": {"here": 2, "at_the_same_sites_in_the_perfect_film": 0}}, "rough_addition_to_the_shifts_beside_the_defect_if_it_were_alone,_with_no_background_or_free_carriers,_as_a_point_charge_in_the_film's_calculated_static_permittivity_eV": 0.37, "mean_seconds_for_one_hole_on_16_vCPUs,_with_the_last_two_starting_from_r²SCAN's_orbitals": {"the start in PBEsol": 336, "r²SCAN": 372, "LAK": 532, "HSE06": 2618}, "run_times": ["r²SCAN ground state, with core levels and field gradients, in VASP, 2 runs (173 to 174 atoms): 596 to 830 s each on 16 vCPUs (Intel Xeon).", "single points with a core hole in r²SCAN, then LAK, then HSE06, in VASP, 2 runs (173 atoms): 3,609 to 4,112 s each on 16 vCPUs (AMD EPYC, Intel Xeon).", "LAK ground state, with core levels and field gradients, in VASP (173 atoms): 791 s on 16 vCPUs (AMD EPYC).", "HSE06 ground state, with core levels and field gradients, in VASP (173 atoms): 2,828 s on 16 vCPUs (Intel Xeon)."]}